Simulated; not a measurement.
{"formula": "MgIrIn4", "space_group": "I4/mcm", "property": "relaxed structure and formation energy", "method": {"name": "r²SCAN", "program": "dft", "known_error": "On alloys and other crystals with few anions or none in our tests, it missed measured formation enthalpies by 0.05 eV per atom and volumes by 1.5% on average. Its competing phases and elements may have used any of our builds. Put on one zero, their energies agreed within 0.13 meV per atom in nine of ten, but about one magnetic run in fifty ended in another state."}, "notes": ["A learned potential took the relaxation's first steps, and DFT finished it. No distortion of lower symmetry was looked for, except any that an order of spins or orbitals brings, so the crystal may be unstable against one.", "The values with spin–orbit coupling rest on a further run, with no atom moved. All the others leave it out.", "The hull is built from a list of measured and predicted phases of these elements, in the same method. Most of those were relaxed by a learned potential and then loosely by DFT, which in a few left the potential's cell as it was.", "In our tests the cohesive energies of 22 transition metals missed by 0.4 eV per atom on average, and a compound carries its elements' errors in proportion.", "The states at the Fermi level are averaged over about 0.1 eV.", "The formation energy is relative to hcp Mg, fcc Ir and tetragonal In."], "values": {"formation_energy_eV_per_atom": -0.254, "energy_above_hull_meV_per_atom": 0, "cohesive_energy_eV_per_atom": 3.33, "band_gap_eV": 0.0, "states_at_fermi_level_per_eV_per_atom": 0.4, "unenhanced_sommerfeld_coefficient_mJ_per_K2_per_mol_of_atoms": 0.94, "density_g_per_cm3": 8.63, "volume_Å3_per_atom": 21.66, "magnetic_order": "none", "formation_energy_with_spin_orbit_eV_per_atom": -0.251, "band_gap_with_spin_orbit_eV": 0.0, "states_at_fermi_level_with_spin_orbit_per_eV_per_atom": 0.4, "dimensions_of_bonding": 3, "is_polar": false, "nearest_neighbours_Å": {"Mg–Ir": 2.69, "Ir–In": 2.87}, "neighbours": {"Mg": "2 Ir at 2.69 Å (180° apart) and 8 In at 3.04 Å", "Ir": "2 Mg at 2.69 Å and 8 In at 2.87 Å", "In": "2 Ir at 2.87 Å, 5 In (1 at 2.94, 2 at 3.08 and 2 at 3.16 Å) and 2 Mg at 3.04 Å"}, "lowest_mixture_of_other_formulas": [{"formula": "MgIrIn2", "space_group": "Pnma", "share_of_atoms": 0.4, "formation_energy_eV_per_atom": -0.338, "structure_is_by_analogy": true}, {"formula": "Ir2In9", "space_group": "P2_1/c", "share_of_atoms": 0.367, "formation_energy_eV_per_atom": -0.212, "structure_is_by_analogy": true}, {"formula": "Mg2In5", "space_group": "P4/mbm", "share_of_atoms": 0.233, "formation_energy_eV_per_atom": -0.096, "structure_is_by_analogy": true}], "energy_above_that_mixture_meV_per_atom": -19}, "structure": {"cell": {"a": 6.954, "c": 10.753}, "sites": [["Mg", "4c", 0, 0, 0], ["Ir", "4a", 0, 0, 0.25], ["In", "16l", 0.1564, 0.6564, 0.1432]], "relaxed_in": "r²SCAN", "before_relaxation": {"source": "a calculated one from the Open Quantum Materials Database", "space_group": "I4/mcm", "cell": {"a": 6.952, "c": 10.973}, "sites": [["Mg", "4c", 0, 0, 0], ["Ir", "4a", 0, 0, 0.25], ["In", "16l", 0.1575, 0.6575, 0.1411]]}}, "notes_on_the_results": {"notes": ["Learned potentials relaxed some other structures of this formula and put them higher, and DFT didn't calculate them, so one may still be lower. The nearest is in space group Pmma, and is estimated to lie about 35 meV per atom higher.", "The relaxed crystal is itself among the listed phases, one from OQMD.", "No lower state came from starting with parallel or opposed spins."]}, "run_times": {"relaxation_and_ground_state": ["The learned potential PET-MAD, first guess at the structure, which DFT may not use (12 atoms): 16 s on 4 vCPUs (AMD EPYC).", "r²SCAN single point, 7 runs (12 atoms): from 10 s (5×5×5 k-mesh, light settings) to 23 s (5×5×5 k-mesh, spin-polarised, light settings) on 4 vCPUs (AMD EPYC), summing to 1.9 min.", "r²SCAN single point, 4 runs (24 atoms, 64 k-points, spin-polarised, light settings): 8 to 15 s each on 16 vCPUs (AMD EPYC), summing to 48 s.", "r²SCAN relaxation, 2 runs (12 atoms): 8 s (144 k-points, 5 steps) and 13 s (7×7×7 k-mesh, 4 steps) on 16 vCPUs (AMD EPYC).", "r²SCAN single point with band energies (12 atoms, 200 k-points, bands at 90 k-points): 13 s on 16 vCPUs (AMD EPYC).", "r²SCAN single point with density of states (12 atoms, 75 k-points, 600-point k-mesh for the density of states): 22 s on 4 vCPUs (AMD EPYC).", "r²SCAN+SOC single point with density of states (12 atoms, 75 k-points, 600-point k-mesh for the density of states): 22 s on 16 vCPUs (AMD EPYC).", "Together these used 38 vCPU-minutes."]}}